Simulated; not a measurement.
{"formula": "Mg4TiN4", "space_group": "P-1", "property": "effective masses", "method": {"name": "r²SCAN without spin–orbit coupling or phonons, as the bare bands' conductivity masses, averaged over each edge's carriers at 300 K", "program": "The DFT code and BoltzTraP2 26.3.1"}, "notes": ["A carrier's mass is the harmonic mean over directions.", "The distance to the next band is the least at one k-point, among the states within 0.1 eV of the edge.", "Coordinates of k are in the reciprocal axes of the conventional cell.", "The remaining notes are on the crystal's structure and ground state.", "The gap in r²SCAN is typically 20 to 30% too narrow, by our tests."], "caution": "Some of these results are doubtful; see the notes after them.", "structure": {"cell": {"a": 5.425, "b": 5.443, "c": 8.218, "alpha": 70.68, "beta": 83.6, "gamma": 68.86}, "sites": [["Mg", "2i", 0.2269, 0.3235, 0.2957], ["Mg", "2i", 0.2366, 0.5549, 0.9258], ["Mg", "2i", 0.2421, 0.9793, 0.0867], ["Mg", "2i", 0.2548, 0.74, 0.5028], ["Ti", "2i", 0.2221, 0.1072, 0.7302], ["N", "2i", 0.0063, 0.9148, 0.696], ["N", "2i", 0.0101, 0.309, 0.8792], ["N", "2i", 0.3404, 0.3196, 0.5268], ["N", "2i", 0.4929, 0.8088, 0.8915]], "relaxed_in": "r²SCAN", "starting_structure": "a calculated one from the Materials Project"}, "values": {"electron_mass_mₑ": 0.49, "electron_masses_by_direction_mₑ": {"at 21° from b": 0.36, "at 12° from the normal to the bc plane": 0.44, "at 24° from the normal to the ab plane": 0.94}, "electron_density_of_states_mass_mₑ": 0.52, "effective_density_of_conduction_states_at_300_K_per_cm3": 9.4e+18, "conduction_bottom_at": "Γ", "distance_to_the_next_conduction_band_eV": 0.71, "hole_mass_mₑ": 3.6, "hole_masses_by_direction_mₑ": {"at 45° from a": 1.7, "at 44° from the normal to the bc plane": 5.9, "at 18° from b": 11}, "hole_density_of_states_mass_mₑ": 4.9, "effective_density_of_valence_states_at_300_K_per_cm3": 2.8e+20, "valence_top_at": "zone-boundary point k = (0.5, 0, −0.5)", "distance_to_the_next_valence_band_eV": 0.09}, "ground_state": {"method": "r²SCAN", "program": "dft", "energy_above_hull_meV_per_atom": 34, "magnetic_order": "none"}, "notes_on_the_results": {"on_the_method": {"known_error": "We have no test on bands as narrow as its holes', whose masses depend strongly on the functional, and whose real carriers often hop as small polarons, while in our tests the electrons' masses of 12 semiconductors were 8% off HSE06's."}}, "run_times": {"this_property": ["r²SCAN single point with band energies, 5 runs (18 atoms, 60 k-points): from 7 s (bands at 141 k-points) to 31 s (bands at 320 k-points) on 16 vCPUs, summing to 1.8 min.", "BoltzTraP2, band interpolation and Boltzmann transport (18 atoms, 5 bands, 659 irreducible k-points): 7 s on 4 vCPUs (AMD EPYC).", "Together these used 29 vCPU-minutes."]}}